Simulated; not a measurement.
{"formula": "SrTa4S8", "space_group": "P-1", "property": "electric field gradients and quadrupole couplings", "method": {"name": "r²SCAN+rVV10", "program": "our DFT code", "known_error": "In our tests on 74 crystals, 83 quadrupole couplings of various elements lay typically 10% from the measured ones, and within 25% four times in five, though small ones can be far off."}, "notes": ["The gradients are for atoms at rest. Vzz is the tensor's principal value of largest size. A coupling is the size of eQVzz/h, for the isotope's tabulated quadrupole moment Q (Stone, IAEA, INDC(NDS)-0833, 2021). A site's number counts its element's sites in the structure's order.", "Spin–orbit coupling is left out, which can move the gradients at and beside Ta. In our tests it moved some heavy elements' by next to nothing, and Bi's in Bi₂Se₃ by over half."], "caution": "Some of these results are doubtful; see the notes after them.", "values": {"sites": {"Sr": {"Vzz_1e21_V_per_m2": -8.0, "asymmetry": 0.47, "isotope": "87Sr", "quadrupole_coupling_size_MHz": 59.0, "highest_NQR_line_MHz": 9.66}, "Ta1": {"Vzz_1e21_V_per_m2": -8.33, "asymmetry": 0.11, "isotope": "181Ta", "quadrupole_coupling_size_MHz": 638, "highest_NQR_line_MHz": 137}, "Ta2": {"Vzz_1e21_V_per_m2": -8.4, "asymmetry": 0.03, "isotope": "181Ta", "quadrupole_coupling_size_MHz": 644, "highest_NQR_line_MHz": 138}, "Ta3": {"Vzz_1e21_V_per_m2": -8.37, "asymmetry": 0.2, "isotope": "181Ta", "quadrupole_coupling_size_MHz": 642, "highest_NQR_line_MHz": 137}, "Ta4": {"Vzz_1e21_V_per_m2": -8.32, "asymmetry": 0.2, "isotope": "181Ta", "quadrupole_coupling_size_MHz": 638, "highest_NQR_line_MHz": 136}, "S1": {"Vzz_1e21_V_per_m2": 0.57, "asymmetry": 0.64, "Vzz_axis": "at 52° to its shortest bond (to Ta)", "isotope": "33S", "quadrupole_coupling_size_MHz": 0.951, "highest_NQR_line_MHz": 0.507}, "S2": {"Vzz_1e21_V_per_m2": 0.57, "asymmetry": 0.64, "Vzz_axis": "at 51° to its shortest bond (to Ta)", "isotope": "33S", "quadrupole_coupling_size_MHz": 0.96, "highest_NQR_line_MHz": 0.512}, "S3": {"Vzz_1e21_V_per_m2": -2.72, "asymmetry": 0.08, "Vzz_axis": "at 51° to its shortest bond (to Ta)", "isotope": "33S", "quadrupole_coupling_size_MHz": 4.57, "highest_NQR_line_MHz": 2.29}, "S4": {"Vzz_1e21_V_per_m2": -2.67, "asymmetry": 0.09, "Vzz_axis": "at 50° to its shortest bond (to Ta)", "isotope": "33S", "quadrupole_coupling_size_MHz": 4.48, "highest_NQR_line_MHz": 2.24}, "S5": {"Vzz_1e21_V_per_m2": -2.52, "asymmetry": 0.05, "Vzz_axis": "at 51° to its shortest bond (to Ta)", "isotope": "33S", "quadrupole_coupling_size_MHz": 4.23, "highest_NQR_line_MHz": 2.12}, "S6": {"Vzz_1e21_V_per_m2": -2.94, "asymmetry": 0.21, "Vzz_axis": "at 51° to its shortest bond (to Ta)", "isotope": "33S", "quadrupole_coupling_size_MHz": 4.94, "highest_NQR_line_MHz": 2.49}, "S7": {"Vzz_1e21_V_per_m2": -1.84, "asymmetry": 0.32, "Vzz_axis": "at 46° to its shortest bond (to Ta)", "isotope": "33S", "quadrupole_coupling_size_MHz": 3.08, "highest_NQR_line_MHz": 1.57}, "S8": {"Vzz_1e21_V_per_m2": -1.86, "asymmetry": 0.09, "Vzz_axis": "at 32° to its shortest bond (to Ta)", "isotope": "33S", "quadrupole_coupling_size_MHz": 3.12, "highest_NQR_line_MHz": 1.56}}}, "structure": {"cell": {"a": 5.809, "b": 6.704, "c": 13.551, "alpha": 97.11, "beta": 94.37, "gamma": 90}, "sites": [["Sr", "2i", 0.1893, 0.249, 0.4963], ["Ta", "2i", 0.212, 0.8193, 0.7782], ["Ta", "2i", 0.2174, 0.3196, 0.778], ["Ta", "2i", 0.2896, 0.4279, 0.2226], ["Ta", "2i", 0.2893, 0.9334, 0.2225], ["S", "2i", 0.0263, 0.5379, 0.6601], ["S", "2i", 0.0265, 0.0421, 0.6602], ["S", "2i", 0.0653, 0.0987, 0.8901], ["S", "2i", 0.0649, 0.5963, 0.89], ["S", "2i", 0.4361, 0.1522, 0.1088], ["S", "2i", 0.4311, 0.6524, 0.1095], ["S", "2i", 0.4671, 0.7099, 0.3392], ["S", "2i", 0.4854, 0.2099, 0.3397]], "relaxed_in": "r²SCAN+rVV10", "starting_structure": "a guess, made by putting other elements into another crystal's structure, and relaxing or resizing it with learned potentials"}, "ground_state": {"method": "r²SCAN+rVV10", "program": "our DFT code", "energy_above_hull_meV_per_atom": 31, "magnetic_order": "none"}, "notes_on_the_results": {"notes": ["At S2, a coarser mesh of k-points changes the gradient by 5%.", "By Löwdin's projections, S3's p orbital along the axis of Vzz holds 1.54 electrons, and the two across it 1.44 each on average; S4's p orbital along the axis of Vzz holds 1.54 electrons, and the two across it 1.44 each on average; S6's p orbital along the axis of Vzz holds 1.54 electrons, and the two across it 1.44 each on average. These counts move charge from anions to cations, so they compare only between sites with like neighbours, and to about 0.03 electron. In our tests an imbalance of under 0.2 electron followed the gradient poorly.", "At Sr, Ta1, Ta2, Ta3 and Ta4, a coarser mesh of k-points may change the gradient by up to a quarter, or by 0.04 × 10²¹ V/m² where it is small.", "The remaining notes are on the crystal's structure and ground state.", "An estimate puts this formula's other structure higher. It rests on a stored DFT result in ABINIT's r²SCAN, shifted by a fit to the scale of our DFT code's r²SCAN+rVV10. Only the shift depends on a structure that a learned potential relaxed."]}, "run_times": {"this_property": ["Our DFT code, r²SCAN+rVV10 single point with electric field gradients, 2 runs (26 atoms): 32 s (108 k-points) and 41 s (210 k-points) on 16 vCPUs (AMD EPYC).", "Our DFT code, r²SCAN+rVV10 single point (26 atoms, 168 k-points): 53 s on 16 vCPUs (AMD EPYC).", "Together these used 34 vCPU-minutes."]}}